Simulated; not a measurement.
{"title": "Selective deposition: binding and first reactions of TaCl₅ [tantalum pentachloride] on bare Mo(110)", "notation": "A star marks what is bound to the surface.", "series": [{"series": "Selective deposition: TaCl₅ [tantalum pentachloride] on each surface", "what_changes": "the surface"}, {"series": "Selective deposition: each precursor on bare Mo(110)", "what_changes": "the precursor"}], "method": {"slab": "The slab was cut from the bulk crystal, with 4 atomic layers. The lowest 2 are held at the bulk's places. For this record DFT relaxed all but the 32 held atoms of the slab's 64 (Mo₆₄), in a periodic cell of 10.89 by 10.89 Å at 109° (1.12 nm²) that is 25 Å high.", "dft": "Plane-wave PAW DFT, with a cutoff of 510 eV (around which the plane waves fade out), a 3×3 mesh of k-points centred on Γ, Gaussian smearing of 0.2 eV and a dipole correction. Each gas is one molecule in a box, at the same cutoff. Structures were converged on r²SCAN+rVV10's own forces, to 0.03 eV/Å unless a doubt says otherwise, by our optimiser, in which a learned potential only chooses the next point. Each energy is then a single point with a search for lower electronic states, magnetic ones included. The values in optB88-vdW, rev-vdW-DF2 and RPBE are such single points on r²SCAN+rVV10's structures, and not those methods' own minima or saddles. RPBE has no dispersion term, so can put a state that dispersion binds, as it does a large adsorbed molecule, far too high.", "search_for_poses": "Poses of the whole molecule were proposed by the learned potential PET-MAD-S 1.6.0 and another learned potential, from 208 starts and by brief heating. DFT relaxed 7 of the lowest. The bound state is the lowest that stayed whole, of those and of the reactions' own starts, and a lower one may exist.", "search_for_reactions": "The sorts of reaction were chosen by rule, from the molecule's groups and the face's sites. Each was searched with the potential PET-MAD (PET-MAD-S 1.6, learned from r²SCAN without spin), with D3(BJ) added, from many docked starts at a few sites of each kind and from the lowest poses, by climbing from half-made bonds and by driving them. DFT followed the likeliest paths of the likeliest sorts, going by their tops and by how firmly their products are held. A product is its own path's, and a lower one may lie at another site. No barrier was searched for between the gas, the bound state and a path's own start. A lower path, or another reaction altogether, may exist.", "warnings": "The optimiser's points go through the program's interface for dynamics, which can warn of a trajectory's energy whenever the search jumps to an unrelated structure. A real change of electronic state at a given structure shows against its single point, and is then listed as a doubt.", "states": "All of these are r²SCAN+rVV10's, unless a key names another method. An atom's number is its place in the cell, and a bonded neighbour is any atom within about 1.3 times the sum of the covalent radii, which at a saddle can be a mere contact. Energies count from the surface before the step, with any arriving gas far away. An imaginary wavenumber is from DFT's curvature along a direction that the optimiser's model gave, so its size is a lower limit. Where a molecule has no bound empty level, its LUMO is a state of its box. A d band's centre is taken from 10 eV below the Fermi level to 5 eV above. The dipole is the whole cell's, and is positive where its positive end is on top. Positions are those of the molecule and the atoms that hold it, with the vacuum along +z."}, "known_errors": ["This method's transition states missed our check against measurements: r²SCAN+rVV10 put 18 of 19, mostly of small molecules on silicon and metals, lower against the gas than experiments do, and was off by 0.38 eV on average (76% of their mean size, or 3.7 decades in a rate at 250 °C), and rev-vdW-DF2 by 0.30 eV (59%). A second check judged r²SCAN+rVV10's mean errors by pass marks that we fixed beforehand. Its measurements are mostly of small molecules, and its desorptions mostly of weakly bound ones, near 200 K. The 55 free-energy barriers to desorption from metals were 22% off, mostly too high, which passes, but is no better than guessing one value for all (rev-vdW-DF2 was 30% off, mostly too low, and misses). Without Au and Ag r²SCAN+rVV10's error is 32%, which would miss. The 31 on bare oxides and graphite were 18% off, which passes (rev-vdW-DF2 was 29% off, and misses). The 20 prefactors of desorption were 1.5 decades off, mostly too high, which only just passes, but is no better than guessing one value for all. The 16 free-energy barriers to a first reaction on metals were 26% off, mostly too low, which misses (rev-vdW-DF2 was 26% off, mostly too low, and misses). The 14 free-energy barriers to a layer's decomposition on metals were 51% off, mostly too high, which misses, and is no better than guessing one value for all (rev-vdW-DF2 was 50% off, and misses). The worst was four times too high, in a perfect layer that left its fragments no free site, and 3 more layers gave no value. The 10 chances that a precursor reacts at a collision were 4.2 decades off, too high in 8, which misses, and is no better than guessing one value for all (rev-vdW-DF2 was 4.0 decades off, too high in 8, and misses). About half of those references are our estimates from the dose that saturates a face, whereas the calculation is for its best site. The 12 chances that H₂ or CH₄ reacts at a collision with a metal were 1.6 decades off, too high in 12, which passes (rev-vdW-DF2 was 1.0 decades off, too high in 10, and passes). The 43 full layers' densities were 27% off, which misses. On metals the outcome was right for 42 of 43 molecules that react on heating, and 18 of 27 that leave whole, which misses. Another 5 of its slowest cases hadn't ended. No rate was checked for a precursor of Mo, Ru or Hf, on a native oxide, or for any precursor on a layer.", "In r²SCAN+rVV10, 39 bound states moved by 0.02 eV on average (1% of the binding), and by 0.2 eV at most. The tops of 34 fastest reactions moved by 0.11 eV (11% of the barrier): four were lower by 0.1 to 0.5 eV, and three were higher, the worst by 0.8 and 1.2 eV. Once a slower reaction's top fell by 0.5 eV, which made it the fastest. Both searches share their potentials and their rules for sites, so they can miss the same path.", "Outside the rates, energies are electronic ones, extrapolated to no smearing, with no zero-point, thermal or entropy terms and no spin–orbit coupling. They hold for this slab and coverage, and the slab's size wasn't varied for this case.", "The face is one ideal slab, without steps, defects or impurities other than any that its description names, and it carries one such molecule in each cell.", "These are calculated steps on ideal slabs, and no forecast of whether or where a film grows, even where the methods agree. A rule that we built on such steps called 22 of 50 published cases of selective deposition rightly (44%), where always saying “no selectivity” gets 25."], "binding": {"value": {"quantity": "adsorption energy, which is negative where it binds. With its sign turned it's the barrier to desorption, if none lies in the way of adsorption", "eV": {"r²SCAN+rVV10": -4.76, "optB88-vdW": -4.23, "rev-vdW-DF2": -4.31, "RPBE": -2.33}, "agreement": "The slab's 3 methods with dispersion agree on the sign, and span 0.53 eV, or 11% of r²SCAN+rVV10's value. RPBE, without dispersion, has the same sign as r²SCAN+rVV10."}, "relaxed_poses_above_the_lowest_in_r²SCAN+rVV10_eV": "0.00 (it reacted), 0.16 (it reacted), 0.26 (it reacted), 0.47 (it reacted), 0.66, 0.96, 1.01. These are the relaxations' own energies, before any search for a lower magnetic state.", "held_by": "4 bonds between its Ta and the face's Mo and 6 bonds between its Cl and the face's Mo", "shortest_distances_Å": {"its Ta to the face's Mo": 2.76, "its Cl to the face's Mo": 2.46}, "its_most_stretched_bond": "Ta–Cl, by 13%", "states": {"the surface alone": {"bonded_neighbours_Å": {"Mo50": "10 Mo at 2.65 to 3.15", "Mo61": "10 Mo at 2.65 to 3.15"}, "bader_charges_e": {"Mo50": -0.07, "Mo61": -0.07}, "work_function_eV": 4.74, "d_band_centres_from_the_fermi_level_eV": {"Mo50": -0.34, "Mo61": -0.34}, "dipole_e_Å": 0.08}, "the free molecule": {"bonded_neighbours_Å": {"Ta65": "Cl66 2.27, Cl68 2.27, Cl67 2.27, Cl70 2.32, Cl69 2.32"}, "bader_charges_e": {"Ta65": 2.56}, "homo_lumo_gap_eV": {"r²SCAN+rVV10": 3.79}}, "the bound molecule": {"bonded_neighbours_Å": {"Mo50": "Cl69 2.51, 10 Mo at 2.64 to 3.22, Ta65 2.76", "Mo61": "Cl70 2.51, 10 Mo at 2.64 to 3.22, Ta65 2.76", "Ta65": "Cl68 2.38, Cl66 2.46, Cl69 2.55, Cl67 2.55, Cl70 2.56, Mo61 2.76, Mo50 2.76, Mo62 2.94, Mo49 3.15"}, "bader_charges_e": {"Mo50": 0.09, "Mo61": 0.09, "Ta65": 1.72, "sum over the atoms from the gas": -1.38}, "work_function_eV": 5.34, "dipole_e_Å": -0.32}}, "vibrations": {"method": "r²SCAN+rVV10, harmonic, with imaginary wavenumbers written as negative", "moving_atoms": "Cl5Ta", "zero_point_energy_less_the_reactants_eV": 0.0, "wavenumbers_per_cm": [331, 279, 263, 245, 243, 217, 191, 169, 145, 131, 121, 119, 113, 99, 77, 63, 42, 19]}, "positions_Å": "Mo49 3.52 5.21 12.80; Mo50 2.75 7.73 12.62; Mo51 1.80 10.29 12.63; Mo57 -1.84 5.15 12.63; Mo61 0.89 5.10 12.61; Mo62 0.03 7.68 12.57; Ta65 1.56 6.59 14.84; Cl66 3.54 5.20 15.27; Cl67 -0.52 8.07 14.94; Cl68 1.43 6.67 17.21; Cl69 2.67 8.88 14.84; Cl70 -0.24 4.78 14.83"}, "reactions": [{"sort": "scission of its Ta–Cl bond", "equation": "TaCl₅ → TaCl₂* + Cl* + Cl* + Cl*, in which further bonds part too", "reacting_bonds": {"where_the_path's_search_began": "over one Mo atom", "bonds_to_break": ["Ta65–Cl66"], "pairs_that_the_search_drew_together": ["Ta65–Mo52", "Cl66–Mo52"]}, "outcome": "No barrier was found along this path. DFT followed it downhill to the reacted state. It starts 4.44 eV below the reactants apart, with the gas's nearest atom 2.5 Å from one of the surface's. That took a rough scan of the bonds' lengths out of a shallow minimum, which rose by no more than 0.06 eV. The product has a lower form, which a learned potential found and DFT relaxed, and the way to it wasn't calculated. The reaction energy is that form's.", "doubts": ["Some of these results are doubtful; see the notes after them."], "values": [{"quantity": "reaction energy with all the products on the surface, from the reactants apart", "eV": {"r²SCAN+rVV10": -5.53, "optB88-vdW": -4.92, "rev-vdW-DF2": -5.03, "RPBE": -2.73}, "agreement": "The slab's 3 methods with dispersion agree on the sign, and span 0.61 eV, or 11% of r²SCAN+rVV10's value. RPBE, without dispersion, has the same sign as r²SCAN+rVV10."}], "states": [{"state": "the path's start", "is": "a minimum", "energy_eV": -4.44, "lengths_Å": {"Ta65–Cl66": 2.53, "Ta65–Mo52": 2.68, "Cl66–Mo52": 2.56}, "bonded_neighbours_Å": {"Mo52": "Cl66 2.56, 10 Mo at 2.62 to 3.20, Ta65 2.68", "Ta65": "Cl68 2.39, Cl69 2.48, Cl70 2.49, Cl67 2.53, Cl66 2.53, Mo56 2.68, Mo52 2.68, Mo51 3.34, Mo53 3.34", "Cl66": "Ta65 2.53, Mo52 2.56, Mo64 2.74"}, "bader_charges_e": {"Mo52": 0.04, "Ta65": 1.77, "Cl66": -0.63, "sum over the atoms from the gas": -1.33}, "work_function_eV": 5.41, "dipole_e_Å": -0.37, "other_bonds_since_the_reactants": "Mo51–Ta65, Mo51–Cl69, Mo53–Ta65, Mo53–Cl70, Mo56–Ta65, Mo56–Cl67, Mo60–Cl67 and Mo64–Cl66 formed"}, {"state": "the path's end", "is": "a minimum", "energy_eV": -5.03, "lengths_Å": {"Ta65–Cl66": 3.63, "Ta65–Mo52": 2.72, "Cl66–Mo52": 2.59}, "bonded_neighbours_Å": {"Mo52": "Cl66 2.59, Cl70 2.61, 10 Mo at 2.64 to 3.37, Ta65 2.72", "Ta65": "Cl68 2.32, Cl69 2.46, Cl67 2.52, Mo56 2.63, Mo51 2.69, Mo52 2.72, Mo55 3.09", "Cl66": "Mo64 2.44, Mo63 2.55, Mo52 2.59"}, "bader_charges_e": {"Mo52": 0.33, "Ta65": 1.34, "Cl66": -0.62, "sum over the atoms from the gas": -1.87}, "work_function_eV": 4.78, "dipole_e_Å": 0.02, "other_bonds_since_the_reactants": "Mo49–Cl70, Mo50–Cl69, Mo51–Ta65, Mo51–Cl69, Mo52–Cl70, Mo53–Cl70, Mo55–Ta65, Mo55–Cl69 and 5 more formed, and Ta65–Cl70 parted"}, {"state": "the settled product", "bonded_neighbours_Å": {"Mo52": "10 Mo at 2.64 to 3.19, Cl66 2.64, Cl70 2.66", "Ta65": "Cl67 2.39, Cl68 2.39, Mo51 2.48, Mo55 2.56, Mo56 3.14, Mo50 3.25", "Cl66": "Mo64 2.46, Mo63 2.55, Mo52 2.64"}, "bader_charges_e": {"Mo52": 0.28, "Ta65": 1.08, "Cl66": -0.64}, "work_function_eV": 4.39, "dipole_e_Å": 0.26}], "positions_Å": {"the settled product": "Mo49 3.54 5.22 12.60; Mo50 6.36 -2.53 12.72; Mo51 5.39 0.01 12.49; Mo52 4.55 2.50 12.75; Mo53 6.38 5.09 12.63; Mo54 9.17 -2.58 12.57; Mo55 8.21 -0.01 12.64; Mo56 7.31 2.48 12.74; Mo59 10.97 -0.03 12.58; Mo63 2.71 0.00 12.66; Mo64 1.73 2.63 12.60; Ta65 6.62 0.08 14.64; Cl66 2.84 1.67 14.58; Cl67 7.19 2.28 15.36; Cl68 6.41 -2.21 15.32; Cl69 9.62 -0.95 14.56; Cl70 4.85 4.45 14.53"}, "notes_on_the_results": {"doubts": ["Its path starts from a shallow minimum 0.32 eV above the bound molecule in r²SCAN+rVV10, so a molecule that has settled needs at least that much.", "In its product's settled form a further bond (Ta–Cl) is 37% longer than in the gas, and so has all but parted.", "By the path's end, Mo49–Cl70, Mo51–Ta65, Mo52–Cl70, Mo53–Cl70, Mo55–Ta65 and Mo56–Ta65 formed, and Ta65–Cl70 parted too. The energies include that."]}}], "rates": {"about": "Rates are by transition-state theory, from each named method's energies on r²SCAN+rVV10's structures, with a value for each temperature. The spread is the range of the methods' logarithms. rev-vdW-DF2 and optB88-vdW are close kin, so their agreement shows little. Gases are ideal, with their translation, rigid rotation, symmetry number and spin. Calculated vibrations are r²SCAN+rVV10's harmonic ones, of the whole molecule and of the surface's light atoms that it engages. A small imaginary one counts as real, and any under 50 cm⁻¹ is raised to that. Every site is taken to cover 0.2 nm², to match the calculated one, to ignore its neighbours and to trap each molecule that strikes it while it's empty. Desorption follows from that by detailed balance. “At once” marks a constant over kT/h, about 10¹³ s⁻¹, where this theory fails and no spread is given. A reaction's rate is how fast an unreacted site is converted for good, if that were its only reaction. A product can fall back until its by-product leaves, or until a further step uses it up, which is assumed to take a second. Only the time that a site spends unreacted is counted, so a rate can exceed that step's. A reaction with no barrier, whose product lies below the bound molecule, is taken straight from the gas, with no wait as that molecule, so its rate is an upper limit. The rate includes the wait for a molecule, so it can't exceed the collisions, and methods that all reach that limit may still differ on the barrier. Tunnelling, other conformers and a weakly bound molecule's free gliding are left out, so the spread isn't the whole error. These are single steps on an ideal face, and not rates of growth.", "celsius": [150, 250, 350, 450], "gas_pressure_Pa": 10, "log10_collisions_with_a_site_per_second": [4.1, 4.1, 4.0, 4.0], "the_whole_molecule": {"vibrations": "calculated", "entropy_of_adsorption_J_per_mol_K_at_250_C_and_1_bar": -182, "desorption": {"log10_prefactor_per_second_at_250_C": 17.4, "arrhenius_activation_energy_eV_at_250_C": {"r²SCAN+rVV10": 4.66, "rev-vdW-DF2": 4.21, "optB88-vdW": 4.13}, "log10_rate_constant_per_second": {"r²SCAN+rVV10": [-38.1, -27.5, -20.3, -15.1], "rev-vdW-DF2": [-32.7, -23.1, -16.7, -12.0], "optB88-vdW": [-31.8, -22.4, -16.0, -11.4], "spread": [6.3, 5.1, 4.3, 3.7]}}, "log10_share_of_sites_taken_if_it_did_not_react": {"r²SCAN+rVV10": [0.0, 0.0, 0.0, 0.0], "rev-vdW-DF2": [0.0, 0.0, 0.0, 0.0], "optB88-vdW": [0.0, 0.0, 0.0, 0.0], "spread": [0.0, 0.0, 0.0, 0.0]}}, "reactions": [{"equation": "TaCl₅ → TaCl₂* + Cl* + Cl* + Cl*, in which further bonds part too", "note": "No barrier was found on the path to its product, so its rate is an upper limit.", "vibrations": "calculated", "log10_chance_that_a_colliding_molecule_reacts_before_it_leaves": {"r²SCAN+rVV10": [0.0, 0.0, 0.0, 0.0], "rev-vdW-DF2": [0.0, 0.0, 0.0, 0.0], "optB88-vdW": [0.0, 0.0, 0.0, 0.0], "spread": [0.0, 0.0, 0.0, 0.0]}, "log10_rate_per_site_per_second": {"r²SCAN+rVV10": [4.1, 4.1, 4.0, 4.0], "rev-vdW-DF2": [4.1, 4.1, 4.0, 4.0], "optB88-vdW": [4.1, 4.1, 4.0, 4.0], "spread": [0.0, 0.0, 0.0, 0.0]}}]}, "run_times": ["placing of the adsorbate's starts, by geometry alone: 3 s on 4 vCPUs (AMD EPYC).", "relaxations with a learned potential, and not DFT, 2 runs (70 atoms): 3 to 24 s each on one shared H100.", "anneals by molecular dynamics, and relaxations with a learned potential, and not DFT, 2 runs (70 atoms): 57 to 71 s each on one shared H100.", "search for poses with the learned potential PET-MAD-S 1.6.0 and D3 (70 atoms): 660 s on 16 vCPUs (AMD EPYC).", "r²SCAN+rVV10 relaxation, with the learned potential PET-MAD choosing the steps, 9 runs (64 to 70 atoms): 94 to 998 s each on 16 vCPUs (AMD EPYC, Intel Xeon).", "r²SCAN+rVV10 single point, with a search for lower electronic states, 5 runs (64 to 70 atoms): 466 to 2,030 s each on 16 vCPUs (AMD EPYC, Intel Xeon).", "r²SCAN+rVV10 relaxation of a molecule in the DFT code, with the learned potential PET-MAD choosing the steps (6 atoms): 21 s on 8 vCPUs (AMD EPYC).", "r²SCAN+rVV10 single point of a molecule in the DFT code, with a search for lower electronic states (6 atoms): 31 s on 8 vCPUs (AMD EPYC).", "search for the step's paths with the learned potential PET-MAD and D3(BJ) (70 atoms): 2,349 s on 16 vCPUs (AMD EPYC).", "r²SCAN+rVV10 search for saddles and their ends in the DFT code, with the learned potential PET-MAD choosing the steps (70 atoms): 4,056 s on 32 vCPUs (Intel Xeon).", "rev-vdW-DF2 single point, with a search for lower electronic states, 3 runs (64 to 70 atoms): 312 to 980 s each on 16 vCPUs (AMD EPYC, Intel Xeon).", "optB88-vdW single point, with a search for lower electronic states, 3 runs (64 to 70 atoms): 311 to 324 s each on 16 vCPUs (AMD EPYC).", "RPBE single point, with a search for lower electronic states, 3 runs (64 to 70 atoms): 263 to 353 s each on 16 vCPUs (AMD EPYC).", "rev-vdW-DF2 single point of a molecule in the DFT code, with a search for lower electronic states (6 atoms): 30 s on 8 vCPUs (Intel Xeon).", "optB88-vdW single point of a molecule in the DFT code, with a search for lower electronic states (6 atoms): 28 s on 8 vCPUs (Intel Xeon).", "RPBE single point of a molecule in the DFT code, with a search for lower electronic states (6 atoms): 15 s on 8 vCPUs (Intel Xeon).", "rev-vdW-DF2 single points on 2 structures in the DFT code, with a search for lower electronic states (70 atoms): 635 s on 16 vCPUs (AMD EPYC).", "optB88-vdW single points on 2 structures in the DFT code, with a search for lower electronic states (70 atoms): 1,268 s on 16 vCPUs (Intel Xeon).", "RPBE single points on 2 structures in the DFT code, with a search for lower electronic states (70 atoms): 1,323 s on 16 vCPUs (Intel Xeon).", "r²SCAN+rVV10 force constants by finite differences in the DFT code, 2 runs (70 atoms): 2,467 to 3,832 s each on 16 vCPUs (Intel Xeon).", "r²SCAN+rVV10 force constants by finite differences in the DFT code (6 atoms): 379 s on 8 vCPUs (Intel Xeon)."]}